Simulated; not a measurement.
{"formula": "Ba8In8O19", "space_group": "Cm", "property": "point defect", "of": {"defect": "In vacancy", "site": ["In", "2a", 0.7503, 0, 0.3308]}, "method": {"name": "HSE06 supercell at one k-point, with the atoms held where r²SCAN left them after a search in PBEsol, and corrected for its size", "program": "VASP 6.6.1, with our DFT code for the band gap and the permittivities, and pydefect 0.10.1 for the correction", "known_error": "This sort of defect wasn't checked systematically, but donors' levels deeper than 0.1 eV were 0.3 eV from measured ones on average, and anion vacancies' 0.5 eV; it binds localised holes less deeply than our study in r²SCAN, by up to 2 eV in the widest gaps."}, "notes": ["VASP then ran HSE06 on six of the defect's structures and on the perfect cell, with the atoms held. Those are the states that were stable in r²SCAN or might become so, and the hybrid hasn't tested any other charge. The valence-band top is the perfect cell's highest level, moved by r²SCAN's step from its k-point to the true top, and the gap of 2.5 eV is HSE06's by our DFT code.", "The remaining notes are on the crystal's structure and ground state.", "The gap of an oxide of Zn, Cd, In or tetravalent Sn in r²SCAN is often half the real one."], "caution": "Some of these results are doubtful; see the notes after them.", "structure": {"cell": {"a": 8.632, "b": 16.593, "c": 8.498, "beta": 91.66}, "sites": [["Ba", "4b", 0, 0.1372, 0], ["Ba", "4b", -0.0008, 0.36, 0.5024], ["Ba", "4b", 0.0183, 0.3614, 0.9884], ["Ba", "4b", 0.0235, 0.1454, 0.4871], ["In", "2a", 0.2398, 0, 0.7801], ["In", "2a", 0.3007, 0, 0.2261], ["In", "2a", 0.7503, 0, 0.3308], ["In", "2a", 0.8013, 0, 0.6852], ["In", "4b", 0.2585, 0.2526, 0.2419], ["In", "4b", 0.2576, 0.2527, 0.7441], ["O", "2a", 0.0053, 0, 0.8278], ["O", "2a", 0.365, 0, 0.9926], ["O", "2a", 0.5077, 0, 0.3554], ["O", "4b", 0.0074, 0.2412, 0.7469], ["O", "4b", 0.008, 0.2595, 0.2471], ["O", "4b", 0.2162, 0.1133, 0.2605], ["O", "4b", 0.2198, 0.3883, 0.7602], ["O", "4b", 0.2604, 0.2583, 0.4926], ["O", "4b", 0.2619, 0.243, 0.9933], ["O", "4b", 0.275, 0.1144, 0.702], ["O", "4b", 0.2832, 0.39, 0.2181]], "relaxed_in": "r²SCAN", "starting_structure": "a calculated one from the Materials Project"}, "values": {"host_band_gap_eV": 2.51, "stable_charges": null, "transition_levels": [{"charges": "+3/+1", "above_valence_band_eV": null, "below_conduction_band_eV": null}, {"charges": "+1/-1", "above_valence_band_eV": null, "below_conduction_band_eV": null}, {"charges": "-1/-2", "above_valence_band_eV": null, "below_conduction_band_eV": null}, {"charges": "-2/-3", "above_valence_band_eV": null, "below_conduction_band_eV": null}]}, "ground_state": {"method": "r²SCAN", "program": "our DFT code", "energy_above_hull_meV_per_atom": 15, "magnetic_order": "none"}, "notes_on_the_results": {"notes": ["Charges from +3 to −3 were calculated, in a supercell of 105 atoms whose images lie 12.3 Å apart. There, at one mean-value k-point, away from Γ, VASP relaxed 23 defect structures with PBEsol, and then, with r²SCAN, the best at each charge that the defect held. A relaxation stops, often at its first step in the second functional, once it is predicted to gain under 4 meV more in the first or 8 meV in the second, and that gain is counted. One that runs out of steps may have up to 50 meV left. The size correction (after Kumagai and Oba) uses a static permittivity of 13.6 to 19.7 by axis. Of two sites it is on the one that is lowest at a charge of +1, by 0.25 eV in PBEsol. Its other charges were started only there, and on another site its levels may differ. Of the six sites that In has, only three were calculated.", "The study in r²SCAN has these doubts. At a charge of +3, but for the move of the valence-band top to HSE06's, holes are bound hardly more deeply than in the perfect crystal, if at all, and may lie on the host. So that charge isn't counted. Two or more of the vacancy's holes can bond the anions around it in many ways, and the search began from few of those. In our tests on cations' vacancies a wider one lowered some states by over 1 eV, and changed the stable charges of 25 of 38, mostly by adding a positive one low in the gap. So at the charges that hold that many holes the energy may be too high, and a stable charge or a level may be missing or wrong. By this method a hole also traps itself in the perfect crystal, by 0.62 eV, so no more than the rest of its depth binds it to the defect. Whether a charge more positive than +1 is stable isn't known, since that turns on an energy that this method can't give. The hybrid ran only on its structures, so a level beside a charge of +3 isn't settled here either.", "As the Fermi level rises through the gap, the defect's charge seems to go from +3 to +1, then −1, then −2, then −3. (+3/+1) isn't settled: at a charge of +2, its electron might trap itself in so polar a crystal, and no distortion that would trap it was calculated. Whatever that state's energy, the charges +3 and +1 cross 0.65 eV above the valence-band top and 1.86 eV below the conduction-band bottom. The charge of +1 may not be stable at all, since the state at a charge of +2 may lie lower. (+1/−1) isn't settled: at a charge of 0, the study in r²SCAN, with self-interaction taken out, traps its hole, and the hybrid binds it less than that study does, and by under 0.6 eV if at all, on a structure from that study. Whatever that state's energy, the charges +1 and −1 cross 0.82 eV above the valence-band top and 1.70 eV below the conduction-band bottom, so the acceptor level is at least that deep. The charge of +1 may not be stable at all, since the state at a charge of 0 may lie lower. (−1/−2) isn't settled, and came out 1.71 eV above the valence-band top and 0.80 eV below the conduction-band bottom. (−2/−3) isn't settled, and came out 2.05 eV above the valence-band top and 0.46 eV below the conduction-band bottom.", "Counting from the valence-band top, the study from r²SCAN's energies, in the same gap, has (+3/+1) unsettled at 0.64 eV; (+1/0) unsettled at 0.68 eV; (0/−1) at 0.94 eV; (−1/−2) at 1.68 eV; (−2/−3) at 2.05 eV. That study's energy at a charge of 0 isn't plain r²SCAN's, whose self-interaction tends to spread a carrier. The trapped hole's energy is taken from its orbital, as calculated in the same structure without that carrier. Not all of that study's levels are settled.", "At a charge of +1, its 3 nearest O (at first 2.08 to 2.11 Å away) move about 0.25 Å outwards. At a charge of −1, its 3 nearest O (at first 2.08 to 2.11 Å away) move about 0.25 Å outwards. At a charge of +3, its 3 nearest O (at first 2.08 to 2.11 Å away) move about 0.25 Å outwards. At a charge of −2, with one unpaired electron and 74% of the atoms' spin on one In and two O, its 3 nearest O (at first 2.08 to 2.11 Å away) move about 0.25 Å outwards. At a charge of −3, its 3 nearest O (at first 2.08 to 2.11 Å away) move about 0.25 Å outwards.", "With self-interaction taken out, the study in r²SCAN traps a hole 0.94 eV from the valence-band top, at a charge of 0. Methods can differ by half an eV or more on such a carrier, even on one structure.", "It didn't settle on every site, so a lower one may have been missed.", "These further numbers aren't settled. A state at a charge of 0 isn't counted, since a carrier is bound less than in r²SCAN with its self-interaction taken out. If it is counted, then by HSE06's own states, at +3, +1, 0, −1, −2 and −3, the metastable (0/−1) lies 0.48 eV above the valence-band top.", "HSE06 often makes so wide a gap too narrow, by a few tenths of an eV or, in the widest, by over 2 eV, so levels may lie further from one edge or both than is given, and one just inside the true gap may be missed."]}, "run_times": {"this_property": ["Our DFT code, r²SCAN single point (35 atoms, 16 k-points): 36 s on 4 vCPUs (AMD EPYC).", "Our DFT code, HSE06 single point with band energies (35 atoms, 3×3×3 k-mesh, bands at 3 k-points): 5.3 min on 32 vCPUs (AMD EPYC).", "Our DFT code, r²SCAN single point with band energies (35 atoms, 32 k-points, bands at 4 k-points): 23 s on 16 vCPUs (AMD EPYC).", "Our DFT code, r²SCAN DFPT Γ-point phonons, permittivity and Born charges with their ground state (35 atoms, 32 k-points, further k-points of its own for the field's response): 4.5 min on 16 vCPUs (AMD EPYC).", "pydefect, finite-size charge corrections, 41 runs: 2 to 6 s each on 4 vCPUs (AMD EPYC), summing to 2.0 min.", "Its runs, timed or not, include those on the perfect crystal, and the semilocal search for the defect's structures."]}}